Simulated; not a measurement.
{"formula": "RbCuHfTeS2", "space_group": "Cmcm", "property": "Bader charges", "method": {"name": "r²SCAN+rVV10, with Bader's analysis of the density", "program": "our DFT code", "known_error": "In our tests on over 100 crystals, our DFT code's and VASP's mean charges of an element differed by 0.01 e in the median, and by about 0.3 e at most, in perchlorates, where our DFT code's match a calculation with all the electrons."}, "notes": ["A Bader charge is not an oxidation state: in a salt it's usually smaller, and in an alloy it also counts how the atoms share the space.", "Our own script averages the atoms' charges, and gives any maximum of the density on a bond between two like atoms of a non-metal or metalloid to those atoms.", "The values leave out spin–orbit coupling.", "The remaining notes are on the crystal's structure and ground state.", "r²SCAN+rVV10 puts Cu's and Ag's filled d levels too high, so such a compound's gap is typically 0.6 to 1.1 eV too narrow, and can close."], "structure": {"cell": {"a": 3.811, "b": 15.81, "c": 10.32}, "sites": [["Rb", "4c", 0, 0.2224, 0.25], ["Cu", "4c", 0, 0.5241, 0.25], ["Hf", "4a", 0, 0, 0], ["Te", "4c", 0, 0.9142, 0.25], ["S", "8f", 0, 0.3988, 0.5643]], "relaxed_in": "r²SCAN+rVV10", "starting_structure": "a calculated one from the Open Quantum Materials Database"}, "values": {"mean_charges_e": {"Rb": 0.82, "Cu": 0.29, "Hf": 2.11, "Te": -0.85, "S": -1.18}, "mean_basin_volumes_Å3": {"Rb": 28.3, "Cu": 13.5, "Hf": 13.2, "Te": 37.4, "S": 30.4}}, "ground_state": {"method": "r²SCAN+rVV10", "program": "our DFT code", "energy_above_hull_meV_per_atom": 45, "magnetic_order": "none"}, "notes_on_the_results": {"notes": ["The remaining notes are on the crystal's structure and ground state.", "Spin–orbit coupling takes the ground state's density of states at the Fermi level from 0.00 to 0.03 per eV per atom."]}, "run_times": {"this_property": ["Our DFT code, r²SCAN+rVV10 single point with Bader charges (12 atoms, 375 k-points): 18 s on 16 vCPUs (Intel Xeon)."]}}